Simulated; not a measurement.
{"formula": "C10H7Br2NO2", "space_group": "P-1", "property": "orbital make-up of the electronic states", "method": {"name": "r²SCAN+rVV10, with Löwdin's projections of the states", "program": "our DFT code", "known_error": "In our tests on 61 crystals, our DFT code and VASP agreed within 0.05 eV on a centre and 1 point on a share nine times in ten, but another choice of orbitals often changes a share by 10 to 60% of itself, and typically moves a centre by 0.1 eV, or by 0.3 for an early metal's d and 0.7 for a metal's p."}, "notes": ["Our DFT code projects the states on free atoms' orbitals, made orthogonal by Löwdin's method, and our own script averages over energy, so counts and shares are approximate.", "A shell's centre is the mean energy of the middle 80% of its filled states, over all its element's atoms, and its marks are the means around their 10% and 90% points. Its count includes its share of the bonds, so a formally empty shell has one too.", "Energies are from the valence-band top, and states are counted down to −12 eV. A shell may have gaps between its marks, so its centre is a mean and needn't be a level. Weight in a distant band can pull a mark far out, and the centre too.", "The shares of the highest filled and the lowest empty state are means over any states that are degenerate with them. Those within 0.3 eV can differ, since a flatter band nearby can outweigh that state.", "The rest of the states lies in shells that aren't named, such as most elements' outer s, or in no orbital, as between the atoms.", "These states are calculated without spin–orbit coupling, which would split Br 4p.", "The remaining notes are on the crystal's structure and ground state.", "In a crystal of molecules, the gap in r²SCAN+rVV10 was typically 35 to 45% narrower than by G₀W₀ in our tests."], "caution": "Some of these results are doubtful; see the notes after them.", "values": {"filled_shells": {"C 2p": {"electrons_per_atom": 2.6, "centre_eV": -5.25, "lower_mark_eV": -9.6, "upper_mark_eV": -1.1}, "H 1s": {"electrons_per_atom": 0.6, "centre_eV": -6.22, "lower_mark_eV": -10.4, "upper_mark_eV": -3.2}, "O 2p": {"electrons_per_atom": 4.4, "centre_eV": -4.08, "lower_mark_eV": -7.9, "upper_mark_eV": -1.5}, "N 2p": {"electrons_per_atom": 3.5, "centre_eV": -6.19, "lower_mark_eV": -10.7, "upper_mark_eV": -1.3}, "Br 4p": {"electrons_per_atom": 5.0, "centre_eV": -2.7, "lower_mark_eV": -5.8, "upper_mark_eV": -1.1}}, "shares_within_0.3_eV_of_the_valence_band_top_percent": {"C 2p": 72, "Br 4p": 13, "N 2p": 9, "O 2p": 5, "the rest": 1}, "shares_within_0.3_eV_of_the_conduction_band_bottom_percent": {"C 2p": 70, "Br 4p": 9, "O 2p": 6, "N 2p": 3, "H 1s": 1, "the rest": 10}, "shares_of_the_highest_filled_state_percent": {"C 2p": 66, "Br 4p": 16, "N 2p": 15, "O 2p": 3, "the rest": 1}, "shares_of_the_lowest_empty_state_percent": {"C 2p": 45, "Br 4p": 25, "H 1s": 4, "O 2p": 4, "N 2p": 1, "the rest": 20}}, "structure": {"cell": {"a": 7.059, "b": 7.234, "c": 10.875, "alpha": 89.67, "beta": 98.34, "gamma": 112.78}, "sites": [["C", "2i", 0.0472, 0.242, 0.4842], ["C", "2i", 0.0594, 0.1883, 0.3642], ["C", "2i", 0.0899, 0.6891, 0.3525], ["C", "2i", 0.1136, 0.3329, 0.6864], ["C", "2i", 0.1154, 0.852, 0.7247], ["C", "2i", 0.1354, 0.7476, 0.4827], ["C", "2i", 0.2278, 0.6512, 0.2797], ["C", "2i", 0.2812, 0.5698, 0.0823], ["C", "2i", 0.2964, 0.8386, 0.6944], ["C", "2i", 0.309, 0.7889, 0.5739], ["H", "2i", 0.198, 0.1773, 0.3394], ["H", "2i", 0.2065, 0.3765, 0.7774], ["H", "2i", 0.189, 0.5272, 0.9902], ["H", "2i", 0.3421, 0.2975, 0.5986], ["H", "2i", 0.3278, 0.45, 0.1177], ["H", "2i", 0.4182, 0.7077, 0.0804], ["H", "2i", 0.4493, 0.7793, 0.5517], ["O", "2i", 0.1469, 0.6037, 0.1592], ["O", "2i", 0.4014, 0.6591, 0.3221], ["N", "2i", 0.1945, 0.2924, 0.5896], ["Br", "2i", 0.1042, 0.9287, 0.889], ["Br", "2i", 0.4697, 0.1185, 0.1822]], "relaxed_in": "r²SCAN+rVV10", "starting_structure": "a measured one from the Crystallography Open Database"}, "ground_state": {"method": "r²SCAN+rVV10", "program": "our DFT code", "energy_above_hull_meV_per_atom": 273, "magnetic_order": "none"}, "notes_on_the_results": {"notes": ["What a shell has below the lowest energy that is counted, as in the 2s bands of N, O and F, is left out, so its count can be short. That limit may run through a band here, so the marks and centres of H 1s and N 2p may depend on it."]}, "run_times": {"this_property": ["Our DFT code, r²SCAN+rVV10 single point with density of states (44 atoms, 48 k-points, 486-point k-mesh for the density of states): 91 s on 16 vCPUs (AMD EPYC)."]}}